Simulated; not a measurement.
{"formula": "SnSbBS4", "space_group": "P2_1", "property": "relaxed structure and formation energy", "method": {"name": "r²SCAN+rVV10", "program": "dft", "known_error": "On crystals of molecules or chains in our tests, it missed measured formation enthalpies by 0.07 eV per atom and volumes by 3% on average. Its competing phases and elements may have used any of our builds. Put on one zero, their energies agreed within 0.13 meV per atom in nine of ten, but about one magnetic run in fifty ended in another state."}, "notes": ["A learned potential took the relaxation's first steps, and DFT finished it. No distortion of lower symmetry was looked for, except any that an order of spins or orbitals brings, so the crystal may be unstable against one.", "The values with spin–orbit coupling rest on a further run, with no atom moved. All the others leave it out.", "The hull is built from a list of measured and predicted phases of these elements, in the same method. Most of those were relaxed by a learned potential and then loosely by DFT, which in a few left the potential's cell as it was.", "A label such as S1 counts that element's sites, in the structure's order.", "Our list of phases has no other structure of this formula, so none was compared.", "The gap in r²SCAN+rVV10 is typically 20 to 30% too narrow, by our tests."], "structure": {"cell": {"a": 5.976, "b": 6.22, "c": 9.264, "beta": 108.03}, "sites": [["Sn", "2a", 0.2311, 0, 0.4376], ["Sb", "2a", 0.1975, 0.9277, 0.8389], ["B", "2a", 0.3386, 0.4254, 0.8007], ["S", "2a", 0.0586, 0.4209, 0.8367], ["S", "2a", 0.0884, 0.411, 0.4205], ["S", "2a", 0.4872, 0.1786, 0.7814], ["S", "2a", 0.4945, 0.6712, 0.7931]], "relaxed_in": "r²SCAN+rVV10", "before_relaxation": {"source": "a guess, made by putting other elements into another crystal's structure, and relaxing or resizing it with learned potentials", "space_group": "P2_1", "cell": {"a": 6.181, "b": 6.285, "c": 9.525, "beta": 107.84}, "sites": [["Sn", "2a", 0.2202, 0, 0.4378], ["Sb", "2a", 0.1977, 0.9205, 0.835], ["B", "2a", 0.3286, 0.4232, 0.8007], ["S", "2a", 0.0529, 0.4239, 0.8299], ["S", "2a", 0.0782, 0.4067, 0.4187], ["S", "2a", 0.4716, 0.1786, 0.781], ["S", "2a", 0.4846, 0.6654, 0.7961]]}}, "values": {"formation_energy_eV_per_atom": -0.459, "energy_above_hull_meV_per_atom": 0, "cohesive_energy_eV_per_atom": 4.01, "band_gap_eV": 1.8, "gap_is_direct": false, "least_direct_gap_eV": 1.97, "density_g_per_cm3": 3.85, "volume_Å3_per_atom": 23.39, "magnetic_order": "none", "formation_energy_with_spin_orbit_eV_per_atom": -0.453, "band_gap_with_spin_orbit_eV": 1.77, "least_direct_gap_with_spin_orbit_eV": 1.95, "dimensions_of_bonding": 1, "is_polar": true, "nearest_neighbours_Å": {"B–S": 1.8, "Sb–S": 2.48, "Sn–S": 2.64}, "neighbours": {"Sn": "5 S (3 at 2.64 to 2.69 and 2 at 3.25 to 3.27 Å) [SnS₃ trigonal pyramid; 1 more S at 3.61 Å]", "Sb": "5 S (3 at 2.48 to 2.52 and 2 at 3.18 to 3.26 Å) [distorted SbS₃ trigonal pyramid; 3 more S at 3.66 to 3.77 Å]", "B": "3 S (2 at 1.80 and 1 at 1.81 Å)", "S1": "1 B at 1.80 Å, 1 Sn at 2.64 Å (B–S–Sn 101°) and 2 Sb at 3.18 and 3.26 Å", "S2": "1 Sb at 2.48 Å and 2 Sn at 2.68 and 2.69 Å", "S3 and S4": "1 B at 1.80 to 1.81 Å, 1 Sb at 2.51 to 2.52 Å (B–S–Sb 97 to 98°) and 1 Sn at 3.25 to 3.27 Å"}, "shortest_distances_of_other_pairs_Å": {"Sb–B": 3.26, "Sn–B": 3.47, "Sn–Sb": 3.81}, "lowest_mixture_of_other_formulas": [{"formula": "SnB4S7", "space_group": "Pmn2_1", "share_of_atoms": 0.429, "formation_energy_eV_per_atom": -0.509, "structure_is_from": "Alexandria"}, {"formula": "Sb2S3", "space_group": "Pnma", "share_of_atoms": 0.357, "formation_energy_eV_per_atom": -0.319, "structure_is_from": "the Materials Project"}, {"formula": "SnS", "space_group": "Pnma", "share_of_atoms": 0.214, "formation_energy_eV_per_atom": -0.522, "structure_is_from": "the Materials Project"}], "energy_above_that_mixture_meV_per_atom": -15}, "notes_on_the_results": {"notes": ["Through its 5 S, Sn shares edges with 2 Sb, and corners with 2 Sn (Sn–S–Sn 115°), 2 Sb and 3 B. Through its 5 S, Sb shares edges with 2 Sn and 2 B, and corners with 2 Sn and 2 Sb (Sb–S–Sb 150°). Through its 3 S, B shares edges with 2 Sb, and corners with 3 Sn.", "The strongest bonds, judged by their lengths, form chains, and the shortest contact between those is Sn–S at 3.25 Å.", "The formation energy is relative to grey Sn, rhombohedral Sb, α-rhombohedral B and orthorhombic S₈.", "The relaxed crystal is itself among the listed phases, one built by analogy with a form of PbSbBS₄.", "No moments survive from a start with parallel spins.", "The band gap is indirect, from a point near k = (0.49, 0, −0.24) to a point near k = (0.13, 0, −0.19). The least direct gap lies at a point near k = (0.42, 0, −0.33). Here k is in the reciprocal axes of the conventional cell."]}, "run_times": {"relaxation_and_ground_state": ["The learned potential PET-MAD, first guess at the structure, which DFT may not use (14 atoms): 14 s on 4 vCPUs (AMD EPYC).", "r²SCAN+rVV10 single point, 2 runs (14 atoms, 24 k-points): 8 s and 20 s (spin-polarised) on 4 vCPUs (AMD EPYC).", "r²SCAN+rVV10 relaxation, 2 runs (14 atoms): 11 s (120 k-points, 2 steps) and 14 s (24 k-points, 10 steps) on 16 vCPUs (AMD EPYC).", "r²SCAN+rVV10 single point with band energies, 2 runs (14 atoms, 30 k-points): 8 s (bands at 36 k-points) and 16 s (bands at 101 k-points) on 16 vCPUs (AMD EPYC).", "r²SCAN+rVV10 single point with band energies (14 atoms, 30 k-points, bands at 20 k-points): 19 s on 4 vCPUs (AMD EPYC).", "r²SCAN+rVV10+SOC single point with band energies (14 atoms, 24 k-points, bands at 17 k-points): 21 s on 16 vCPUs (AMD EPYC).", "Together these used 23 vCPU-minutes."]}}